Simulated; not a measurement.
{"fragment": "SiClF", "formula": "SiClF", "face": "C54-TiSi₂(111)", "about": "Part of a network of reactions for the thermal atomic layer deposition of TiSi2 on itself. The slab was cut from the crystal at rev-vdW-DF2's lattice (a = 4.805, b = 8.267, c = 8.541 Å), and is 6.9 Å thick, with its lowest 42% of atoms held and Si outermost. In rev-vdW-DF2 it had the lowest surface energy of 26 endings of 9 low-index faces that aren't polar, each in its smallest cell, at chemical potentials midway between those of the film's equilibria with its two neighbouring solids. In rev-vdW-DF2's tests of this slab with Cl, CO and an adatom, a finer k-mesh than the energies' moved an energy of adsorption by up to 0.01 eV (1.1%), a wider cell (where the site was the same) by 0.006 eV (0.5%), and more held layers by 0.04 eV (3.5%), where the percentages are of those energies' mean size. The film is taken to be this form of the crystal, though it may grow in another, or be amorphous.", "method": "Plane-wave PAW DFT. rev-vdW-DF2 made the structures and vibrations, from starts that learned potentials proposed, and r²SCAN+rVV10, optB88-vdW and RPBE are single points on those structures. optB88-vdW is close kin to rev-vdW-DF2, so their agreement shows little, and RPBE has no dispersion, so it binds large fragments too weakly. A star marks what is adsorbed. Each fragment is alone in its cell on a clean face, where a film that grows is crowded and rough. Energies are electronic, with no zero-point energy unless they say so. The slab is Ti24Si48, with its lowest 30 atoms held, in a cell of 1.36 nm² by 22.5 Å, with a dipole correction. Its k-mesh is 2×2 shifted for structures and 3×3 for energies, which are extrapolated from a Gaussian smearing of 0.2 eV. Each energy had a search for lower electronic states. rev-vdW-DF2's also tested for a magnet, and the other methods have spin only where it found one. Free molecules and solids were relaxed in rev-vdW-DF2 too, in cells and meshes of their own, and each method has one cutoff for them and the slab. Atoms count as bonded within 1.22 times the sum of their covalent radii plus 0.1 Å, and hollows of different stacking aren't told apart. Wavenumbers are with the slab held still, so by the reduced mass the stretch of a bond to one of its atoms is too low, by up to about half where that atom is much the lighter.", "search": "The learned potential PET-MAD relaxed 112 starts, which were made by docking it at random sites. It then tried 64 changes to the lowest. Another learned potential relaxed 144 more starts. DFT relaxed 5 of the proposed structures.", "known_errors": ["Against 9 binding energies of H, O and small molecules on Ru, Rh and Ir, derived from measurements, the mean absolute error was 0.33 eV (29% of the mean size) in rev-vdW-DF2, 0.49 (43%) in r²SCAN+rVV10, 0.33 (29%) in optB88-vdW and 0.29 (25%) in RPBE. In rev-vdW-DF2, all of them were too strong. RPBE's error is mostly that of NH₃ and two alkanes, which it binds too weakly or not at all. In rev-vdW-DF2, 7 differences between them of over 0.2 eV (0.61 on average) were 25% off, and 100% had the right sign. So rev-vdW-DF2 missed our pass mark (0.2 eV and 25%, with differences under 50% off and 85% right in sign). Trends between faces are barely tested. No measured case had a halogen, a precursor or a large ligand, or was on Mo or a compound.", "A random 75 early fragments were searched again, about three times as hard and from another seed. In rev-vdW-DF2 that found a state over 0.1 eV lower (3% of a mean formation energy) in 6 of them, by at most 0.8 eV. The larger ones among them had had about 50 to 65 starts on PET-MAD, where later ones have 112."], "first_starts_that_became_something_else_on_PET-MAD": {"SiCl* + F*": 1, "SiF* + Cl*": 1}, "formation_energy_eV": {"reaction": "HF(g) + SiH4(g) + HCl(g) → SiClF* + 3 H2(g)", "rev-vdW-DF2": -2.45, "r²SCAN+rVV10": -2.49, "optB88-vdW": -2.47, "RPBE": -1.71, "range": "0.78 eV, 34% of their mean size (0.04 eV without RPBE)", "signs": "agree"}, "in_rev-vdW-DF2": {"bonded": "Si to 2 Si and 1 Ti", "bonds_to_the_slab_Å": {"Si2–Ti(s)": [2.48], "Si2–Si(s)": [2.57, 2.85]}, "own_bonds_Å": {"F1–Si2": 1.62, "Si2–Cl3": 2.09}, "bader_charge_e": -0.27, "bader_charges_e": {"F1": -0.86, "Si2": 1.33, "Cl3": -0.73}, "work_function_eV": {"clean": 4.68, "with_it": 4.92}, "d_band_centre_of_the_bonded_atoms_when_clean_eV": 1.13, "largest_move_of_a_slab_atom_Å": 0.06, "wavenumbers_cm-1": "34 53 62 126 176 228 284 493 798", "poses_and_their_eV_above_it_on_the_structures_mesh": [["Si to 2 Si and 1 Ti", 0.0], ["Si to 1 Si and 1 Ti", 0.02]], "structure_Å": "F1 0.00 0.00 2.44; Si2 -0.76 -0.91 1.34; Cl3 -1.02 -2.65 2.47; Ti(s) -1.38 -0.20 -0.95; Si(s) 0.58 -1.75 -0.69; Si(s) -3.07 -1.87 -0.03"}, "run_times": ["a search for a fragment's poses with the learned potential PET-MAD (75 atoms): 362 s on 16 vCPUs (AMD EPYC).", "relaxations with a learned potential, and not DFT (75 atoms): 20 s on one shared H100.", "rev-vdW-DF2 relaxation of a slab, 6 runs (72 to 75 atoms): 25 to 99 s each on 16 vCPUs (AMD EPYC).", "rev-vdW-DF2 single point on a slab, with a search for lower electronic states, 3 runs (72 to 75 atoms): 15 to 238 s each on 16 vCPUs (AMD EPYC).", "r²SCAN+rVV10 single point on a slab, with a search for lower electronic states, 2 runs (72 to 75 atoms): 68 to 113 s each on 16 vCPUs (AMD EPYC).", "optB88-vdW single point on a slab, with a search for lower electronic states, 2 runs (72 to 75 atoms): 23 to 45 s each on 16 vCPUs (AMD EPYC).", "RPBE single point on a slab, with a search for lower electronic states, 2 runs (72 to 75 atoms): 29 to 31 s each on 16 vCPUs (AMD EPYC).", "rev-vdW-DF2 force constants of an adsorbate by finite differences in the DFT code (75 atoms): 291 s on 16 vCPUs (AMD EPYC)."]}